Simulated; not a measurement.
{"formula": "Cu2MgV2O8", "space_group": "C2/m", "property": "relaxed structure and formation energy", "method": {"name": "r²SCAN", "program": "dft", "known_error": "On oxides and halides in our tests, it missed measured formation enthalpies by 0.07 eV per atom and volumes by 1% on average. Its competing phases and elements may have used any of our builds. Put on one zero, their energies agreed within 0.13 meV per atom in nine of ten, but about one magnetic run in fifty ended in another state."}, "notes": ["The hull is built from a list of measured and predicted phases of these elements, in the same method. Most of those were relaxed by a learned potential and then loosely by DFT, which in a few left the potential's cell as it was.", "In our tests the cohesive energies of 22 transition metals missed by 0.4 eV per atom on average, and a compound carries its elements' errors in proportion.", "A label such as O1 counts that element's sites, in the structure's order.", "The formation energy is relative to fcc Cu, hcp Mg, bcc V and O₂ molecules.", "Its gap is called direct or indirect in the zone of the magnetic cell, which is twice as large as the crystal's primitive cell and folds its bands.", "r²SCAN can choose the wrong magnetic order, or give one to a crystal that really has none."], "caution": "Some of these results are doubtful; see the notes after them.", "structure": {"cell": {"a": 10.269, "b": 5.799, "c": 5.575, "beta": 118.81}, "sites": [["Cu", "4e", 0.25, 0.25, 0], ["Mg", "2c", 0, 0, 0.5], ["V", "4i", 0.3644, 0, 0.6112], ["O", "4i", 0.2348, 0, 0.7542], ["O", "4i", 0.2681, 0, 0.2522], ["O", "8j", 0.0289, 0.2669, 0.2834]], "relaxed_in": "r²SCAN", "before_relaxation": {"source": "a calculated one from the Materials Project", "space_group": "C2/m", "cell": {"a": 10.182, "b": 5.766, "c": 6.181, "beta": 117.57}, "sites": [["Cu", "4e", 0.25, 0.25, 0], ["Mg", "2c", 0, 0, 0.5], ["V", "4i", 0.2942, 0, 0.5249], ["O", "4i", 0.2167, 0, 0.7682], ["O", "4i", 0.2622, 0, 0.2106], ["O", "8j", 0.1, 0.2496, 0.3739]]}}, "values": {"formation_energy_eV_per_atom": -2.067, "energy_above_hull_meV_per_atom": 27, "cohesive_energy_eV_per_atom": 5.27, "band_gap_eV": 1.38, "gap_is_direct": true, "least_direct_gap_eV": 1.38, "density_g_per_cm3": 4.35, "volume_Å3_per_atom": 11.19, "magnetic_order": "antiferromagnetic", "kind_of_order_is_decided_in_this_method": true, "net_moment_μB_per_formula_unit": 0.0, "dimensions_of_bonding": 3, "is_polar": false, "nearest_neighbours_Å": {"V–O": 1.66, "Cu–O": 1.95, "Mg–O": 2.07}, "neighbours": {"Cu": "6 O (2 at 1.95, 2 at 1.96 and 2 at 2.52 Å)", "Mg": "6 O (4 at 2.07 and 2 at 2.13 Å) [MgO₆ octahedron, angles 83 to 97°]", "V": "4 O (2 at 1.66, 1 at 1.75 and 1 at 1.85 Å) [VO₄ tetrahedron, uneven bonds]", "O1": "1 V at 1.85 Å, 2 Cu at 1.95 Å and 1 Mg at 2.13 Å", "O2": "1 V at 1.75 Å and 2 Cu at 1.96 Å", "O3": "1 V at 1.66 Å, 1 Mg at 2.07 Å and 1 Cu at 2.52 Å"}, "shortest_distances_of_other_pairs_Å": {"Cu–Cu": 2.9, "Cu–Mg": 3.09, "Cu–V": 3.26, "Mg–V": 3.4, "V–V": 3.55}, "lowest_mixture_of_other_formulas": [{"formula": "Cu2V2O7", "space_group": "C2/c", "share_of_atoms": 0.423, "formation_energy_eV_per_atom": -1.888, "structure_is_from": "the Materials Project"}, {"formula": "Mg2V2O7", "space_group": "P2_1/c", "share_of_atoms": 0.423, "formation_energy_eV_per_atom": -2.782, "structure_is_from": "the Materials Project"}, {"formula": "CuO", "space_group": "C2/c", "share_of_atoms": 0.154, "formation_energy_eV_per_atom": -0.771, "structure_is_from": "the Materials Project"}], "energy_above_that_mixture_meV_per_atom": 27}, "measured": ["Measured on MgV2Cu2O8 (P21/c): volume 11.92 Å³/atom (diffraction)."], "notes_on_the_results": {"notes": ["DFT reaches this structure both by itself and after a learned potential has taken the relaxation's first steps. No distortion of lower symmetry was looked for, except any that an order of spins or orbitals brings, so the crystal may be unstable against one.", "The crystal's relaxation moved far from the starting structure.", "Through its 6 O, Cu shares edges with 2 Cu and 2 Mg, and corners with 6 V. Through its 6 O, Mg shares edges with 4 Cu, and corners with 6 V. Through its 4 O, V shares corners with 6 Cu and 3 Mg.", "Another structure of this formula, a measured one (COD 2002785) in space group P2_1/c, lies 25 meV per atom below the crystal. That structure has a formation energy of −2.092 eV per atom and 11.8 Å³ per atom, and is listed with 52 atoms in its primitive cell. On its own mesh of k-points, that structure's gap is 1.3 eV in r²SCAN (a full calculation may find another magnetic order, and a gap that differs by about 1 eV).", "Without a U, the gap in r²SCAN of a compound with moments on an open d shell can be several times too narrow."]}, "run_times": {"relaxation_and_ground_state": ["The learned potential PET-OMat, first guess at the structure, which DFT may not use (13 atoms): 10 s on 4 vCPUs (Intel Xeon).", "r²SCAN single point, 10 runs: from 8 s (13 atoms, 4×4×4 k-mesh, light settings) to 26 s (26 atoms, 32 k-points, spin-polarised, light settings) on 4 vCPUs (AMD EPYC), summing to 2.6 min.", "r²SCAN single point, 14 runs (spin-polarised): from 7 s (26 atoms, 36 k-points, light settings) to 43 s (52 atoms, 64 k-points) on 16 vCPUs (AMD EPYC), summing to 4.2 min.", "r²SCAN relaxation, 6 runs (spin-polarised): from 9 s (13 atoms, 144 k-points, 2 steps) to 45 s (52 atoms, 16 k-points, 5 steps) on 16 vCPUs (AMD EPYC), summing to 2.2 min.", "r²SCAN single point with band energies, 2 runs (26 atoms, 128 k-points, spin-polarised): 49 s (bands at 7 k-points) and 1.7 min (bands at 144 k-points) on 16 vCPUs (AMD EPYC).", "Together these used 2.5 vCPU-hours."]}}